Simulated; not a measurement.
{"material": "amorphous SiO₂/largely crystalline HfO₂ with an oxide layer of 75% Sr and 25% Ca", "family": "dipole layers between amorphous silica and largely crystalline hafnia", "design": {"dopant": "Sr", "codopant": "Ca", "share": 25}, "added_cations_1e14_per_cm2": {"Ca": 1.81, "Sr": 5.44}, "method": "Learned potentials made this structure. NEP89 quenched the two films, and PET-MAD relaxed them, and then, with every mass set to 25 u, melted the middle of the stack at 5000 K, held it at 3200 K for 4.5 ps, cooled it to 1400 K in 9 ps and then to 100 K, and relaxed it. r²SCAN at 500 eV (PAW, Γ point, dipole correction) then relaxed it for up to 12 steps, towards 0.12 eV/Å. Atoms tagged 0 stayed where the potentials put them, and those tagged 2 moved as one body. The undoped stacks' and crystalline oxides' values were calculated beforehand in the DFT code, with the same PAW files. A threshold shift is the vacuum step of a blank, which is the same stack with a layer of HfO₂, less this stack's.", "check_against_measurements": "This method missed its check: for six elements, differences between mean shifts were 0.32 V off, where 0.25 was allowed and predicting no change gives 0.44. That supports a large change's direction, and not its size. The other quantities are unchecked. No measured shift was compared for Ca. Measured with Sr alone, in other stacks: the most negative of five caps of unknown dose (Kirsch et al., Applied Physics Letters, 2008), whose shifts were 0.25 to 0.6 V in size (Sivasubramani et al., VLSI Symposium 2007).", "limits": "There is no silicon channel, gate metal or fixed charge, and the layer was put at the interface by hand. The potentials have no explicit long-range electrostatics. PET-MAD's energies favour large dipoles more than r²SCAN's do, so it probably exaggerates differences between layers. The slab's free faces can set its gap. The melt's height is fixed by an assumed volume for each oxide, which the added thickness mostly repeats.", "note": "This is one small glass. Its step scatters from glass to glass by 0.6 to 1.2 V, depending on the layer, so only the mean of many is a prediction. A state's shares are as the DFT code divides it among the atoms, and another division would give other shares.", "zero_of_the_shifts": "The blank only adds HfO₂ to HfO₂, which should shift nothing, yet its vacuum step lies 0.26 ± 0.05 V from that of the stack with no layer, for an unknown cause. So the zero of these shifts is unsure by about that much, and those from the blank were mostly more negative than the measured ones.", "threshold_shift_of_all_cells_V": {"mean": -1.085, "standard_error": 0.088, "cells": 127, "mean_from_the_stack_with_no_layer": -0.816}, "r2SCAN": {"vacuum_step_hafnia_less_silica_eV": 0.548, "slab_gap_eV": 3.416, "highest_filled_state_shares": {"O": 0.95, "Si": 0.0, "Hf": 0.04, "Ca": 0.0, "Sr": 0.01}, "lowest_empty_state_shares": {"O": 0.67, "Si": 0.17, "Hf": 0.01, "Ca": 0.06, "Sr": 0.09}, "threshold_shift_V": -2.192, "largest_force_left_eV_per_angstrom": 0.103, "dopants": {"Ca": {"effective_coordination_number": 3.98, "oxygen_bond_angstrom": 2.263, "share_of_its_oxygens_on_Si": 0.75, "share_of_its_oxygens_on_Hf": 0.25}, "Sr": {"effective_coordination_number": 5.26, "oxygen_bond_angstrom": 2.499, "share_of_its_oxygens_on_Si": 0.44, "share_of_its_oxygens_on_Hf": 0.6}}, "Si_O_Si_bridges": 43, "oxygens_on_one_Si": 10, "O_O_bonds": 0}, "structure_from_the_learned_potentials": {"cell_angstrom": [10.5, 10.5, 29.0], "elements": "O O O O O O Si Si Si O O O Si O Si Si Si Si O O O O O Si O O O Si O O Si O O O Si O O O Si O O Si O O O O O Si Si O Si O O O O O Si O O Si O Si O Si Si Si O O Si O O O O Hf Hf O Hf Hf O O Hf O O O Hf O O O O O O O Hf O Hf O O O O O Hf Hf O O O Hf Hf Hf O Hf O Hf O O O Hf O Hf O O O O O Hf O O O O O Hf O O Hf O Hf O O O Hf O O Hf Hf O O O O Ca O Sr Ca Sr Sr O Sr O O O Sr Sr", "tags": "1100110000001101000110000111010110110110110000010000101110000101010101111222211212222121212221212122212221121111211212122121111222121111111122121111111111111111", "positions_angstrom": [[10.211, 5.435, 12.473], [3.206, 4.496, 10.121], [2.245, 6.961, 6.022], [9.739, 0.756, 5.235], [1.222, 0.218, 12.139], [7.209, 10.181, 10.053], [4.377, 3.445, 6.803], [8.325, 4.834, 6.583], [2.793, 5.748, 6.95], [3.972, 4.904, 6.171], [1.731, 2.239, 8.873], [9.006, 8.667, 5.563], [4.748, 10.286, 12.071], [3.818, 0.91, 12.818], [6.05, 4.673, 8.811], [7.527, 0.334, 11.511], [5.438, 9.182, 6.639], [8.047, 7.608, 6.36], [8.058, 1.578, 7.006], [1.842, 1.913, 14.155], [3.525, 6.908, 11.017], [2.16, 9.079, 7.772], [0.265, 2.458, 6.812], [9.608, 6.411, 8.594], [4.755, 3.789, 8.363], [6.874, 3.842, 9.896], [5.745, 6.859, 12.77], [0.054, 9.747, 11.54], [3.973, 8.956, 5.964], [9.089, 3.43, 11.066], [6.451, 1.424, 6.883], [7.15, 1.89, 11.616], [2.226, 2.526, 11.509], [10.213, 9.863, 7.442], [9.957, 4.766, 11.057], [0.793, 4.387, 10.242], [1.187, 9.284, 5.365], [5.46, 5.972, 9.56], [7.17, 2.703, 16.637], [9.506, 5.06, 7.696], [9.323, 6.028, 10.148], [2.195, 1.405, 12.692], [5.422, 9.258, 8.282], [1.712, 4.614, 7.422], [3.032, 2.526, 6.689], [6.487, 8.022, 6.233], [5.645, 2.652, 6.171], [3.841, 5.955, 9.722], [9.346, 2.083, 6.146], [3.34, 6.514, 8.262], [2.411, 8.58, 6.236], [6.914, 4.845, 7.43], [10.497, 8.388, 12.398], [8.411, 7.38, 7.969], [0.43, 9.451, 9.946], [3.204, 6.709, 13.611], [2.031, 3.34, 10.15], [0.404, 7.352, 8.365], [8.251, 6.157, 5.646], [1.647, 2.975, 7.444], [6.047, 0.08, 6.08], [4.259, 7.304, 12.526], [5.942, 1.275, 8.416], [7.483, 3.456, 11.351], [10.173, 9.781, 5.821], [5.791, 10.438, 9.302], [8.738, 3.546, 5.662], [4.666, 0.059, 10.471], [0.667, 8.96, 8.386], [7.107, 4.448, 12.523], [6.342, 10.198, 12.499], [4.038, 8.922, 12.539], [7.172, 6.664, 17.958], [2.067, 4.354, 22.233], [9.064, 4.348, 22.239], [0.315, 0.212, 21.941], [0.32, 6.937, 23.334], [7.447, 7.87, 19.684], [2.056, 9.306, 20.062], [7.318, 5.463, 21.954], [9.113, 0.052, 18.219], [7.318, 0.214, 21.948], [5.569, 5.793, 23.765], [0.299, 2.934, 21.75], [3.816, 1.684, 23.334], [3.715, 6.558, 18.066], [2.065, 0.544, 23.751], [3.805, 4.065, 18.113], [5.564, 2.982, 23.718], [5.514, 9.52, 16.25], [2.075, 8.237, 23.697], [3.834, 8.186, 21.746], [0.311, 1.685, 23.333], [0.757, 6.672, 17.734], [3.825, 6.939, 23.333], [0.66, 3.915, 18.006], [9.071, 8.234, 23.711], [5.518, 6.452, 16.067], [2.071, 5.797, 23.757], [2.058, 2.984, 23.7], [5.57, 9.599, 22.229], [0.324, 7.857, 19.615], [9.067, 0.539, 23.759], [3.819, 0.214, 21.939], [5.575, 8.235, 23.709], [7.323, 2.754, 19.658], [5.525, 10.449, 18.332], [5.57, 4.348, 22.242], [9.26, 10.5, 16.233], [3.85, 2.632, 19.574], [2.115, 1.564, 19.749], [5.46, 5.432, 18.34], [5.561, 0.539, 23.757], [0.244, 9.25, 18.163], [2.073, 4.054, 20.15], [7.314, 1.685, 23.341], [5.616, 1.528, 19.756], [9.066, 9.598, 22.232], [6.909, 3.875, 17.862], [9.073, 5.792, 23.763], [3.824, 2.935, 21.753], [3.81, 9.211, 18.226], [3.822, 5.461, 21.949], [2.054, 0.011, 18.285], [9.021, 3.993, 20.025], [5.601, 4.126, 20.059], [9.141, 6.798, 19.672], [9.057, 2.982, 23.717], [7.312, 2.932, 21.756], [2.068, 9.603, 22.226], [7.38, 9.208, 18.076], [0.316, 5.46, 21.948], [3.78, 7.891, 19.717], [3.883, 1.214, 17.916], [0.316, 2.689, 19.568], [9.024, 9.327, 20.087], [2.105, 10.073, 16.273], [5.604, 9.333, 20.057], [2.083, 5.305, 18.532], [5.554, 6.784, 19.853], [0.314, 8.185, 21.748], [7.322, 6.939, 23.34], [6.844, 7.939, 16.368], [7.324, 8.183, 21.751], [8.648, 3.066, 16.133], [5.926, 2.75, 15.621], [2.045, 6.735, 20.011], [1.437, 6.736, 12.173], [8.974, 1.542, 19.626], [0.016, 8.637, 15.784], [0.014, 1.805, 15.777], [3.531, 7.982, 16.06], [8.19, 6.931, 12.767], [9.077, 10.474, 11.795], [5.518, 4.814, 14.258], [7.162, 1.379, 17.688], [0.365, 1.279, 17.987], [8.33, 7.527, 15.182], [9.166, 5.224, 17.684], [3.975, 1.112, 15.449]]}, "structure_after_r2SCAN": {"cell_angstrom": [10.5, 10.5, 29.0], "elements": "O O O O O O Si Si Si O O O Si O Si Si Si Si O O O O O Si O O O Si O O Si O O O Si O O O Si O O Si O O O O O Si Si O Si O O O O O Si O O Si O Si O Si Si Si O O Si O O O O Hf Hf O Hf Hf O O Hf O O O Hf O O O O O O O Hf O Hf O O O O O Hf Hf O O O Hf Hf Hf O Hf O Hf O O O Hf O Hf O O O O O Hf O O O O O Hf O O Hf O Hf O O O Hf O O Hf Hf O O O O Ca O Sr Ca Sr Sr O Sr O O O Sr Sr", "tags": "1100110000001101000110000111010110110110110000010000101110000101010101111222211212222121212221212122212221121111211212122121111222121111111122121111111111111111", "positions_angstrom": [[10.227, 5.335, 12.439], [3.243, 4.511, 10.13], [2.245, 6.961, 6.022], [9.739, 0.756, 5.235], [1.207, 0.244, 12.058], [7.215, 10.156, 10.029], [4.377, 3.445, 6.803], [8.325, 4.834, 6.583], [2.793, 5.748, 6.95], [3.972, 4.904, 6.171], [1.731, 2.239, 8.873], [9.006, 8.667, 5.563], [4.736, 10.258, 12.036], [3.795, 0.904, 12.712], [6.05, 4.673, 8.811], [7.533, 0.289, 11.5], [5.438, 9.182, 6.639], [8.047, 7.608, 6.36], [8.058, 1.578, 7.006], [1.84, 1.942, 14.064], [3.491, 6.977, 10.923], [2.16, 9.079, 7.772], [0.265, 2.458, 6.812], [9.608, 6.411, 8.594], [4.755, 3.789, 8.363], [6.88, 3.792, 9.842], [5.73, 6.816, 12.543], [0.068, 9.713, 11.527], [3.973, 8.956, 5.964], [9.142, 3.363, 10.921], [6.451, 1.424, 6.883], [7.198, 1.852, 11.57], [2.238, 2.563, 11.478], [10.213, 9.863, 7.442], [9.976, 4.717, 11.009], [0.832, 4.432, 10.18], [1.187, 9.284, 5.365], [5.473, 5.977, 9.544], [7.138, 2.565, 16.291], [9.506, 5.06, 7.696], [9.323, 6.01, 10.138], [2.186, 1.409, 12.625], [5.422, 9.258, 8.282], [1.712, 4.614, 7.422], [3.032, 2.526, 6.689], [6.487, 8.022, 6.233], [5.645, 2.652, 6.171], [3.855, 5.972, 9.707], [9.346, 2.083, 6.146], [3.34, 6.514, 8.262], [2.411, 8.58, 6.236], [6.914, 4.845, 7.43], [10.582, 8.361, 12.39], [8.411, 7.38, 7.969], [0.417, 9.438, 9.928], [3.202, 6.621, 13.467], [2.054, 3.363, 10.125], [0.404, 7.352, 8.365], [8.251, 6.157, 5.646], [1.647, 2.975, 7.444], [6.047, 0.08, 6.08], [4.246, 7.288, 12.427], [5.942, 1.275, 8.416], [7.546, 3.403, 11.272], [10.173, 9.781, 5.821], [5.798, 10.434, 9.297], [8.738, 3.546, 5.662], [4.656, 0.024, 10.436], [0.667, 8.96, 8.386], [7.212, 4.439, 12.408], [6.323, 10.185, 12.461], [4.031, 8.904, 12.535], [7.125, 6.505, 17.603], [2.038, 4.15, 21.869], [9.035, 4.144, 21.876], [0.286, 0.008, 21.578], [0.291, 6.733, 22.971], [7.428, 7.691, 19.336], [2.01, 9.097, 19.698], [7.289, 5.259, 21.591], [9.093, -0.123, 17.862], [7.289, 0.01, 21.585], [5.54, 5.59, 23.402], [0.27, 2.73, 21.387], [3.787, 1.48, 22.97], [3.692, 6.37, 17.707], [2.036, 0.34, 23.388], [3.774, 3.875, 17.739], [5.535, 2.778, 23.355], [5.482, 9.394, 15.922], [2.046, 8.033, 23.334], [3.805, 7.982, 21.382], [0.282, 1.482, 22.97], [0.747, 6.492, 17.363], [3.796, 6.735, 22.97], [0.634, 3.704, 17.601], [9.042, 8.03, 23.348], [5.5, 6.341, 15.691], [2.042, 5.593, 23.394], [2.029, 2.78, 23.337], [5.541, 9.395, 21.866], [0.294, 7.669, 19.245], [9.038, 0.335, 23.395], [3.79, 0.01, 21.576], [5.546, 8.031, 23.345], [7.298, 2.58, 19.302], [5.512, 10.278, 18.028], [5.541, 4.144, 21.878], [9.264, 10.438, 15.885], [3.82, 2.456, 19.233], [2.088, 1.375, 19.43], [5.432, 5.253, 18.015], [5.532, 0.335, 23.393], [0.214, 9.065, 17.779], [2.029, 3.864, 19.768], [7.285, 1.481, 22.978], [5.605, 1.349, 19.419], [9.037, 9.394, 21.868], [6.868, 3.723, 17.509], [9.044, 5.588, 23.399], [3.795, 2.731, 21.389], [3.796, 9.039, 17.909], [3.793, 5.257, 21.586], [2.026, -0.166, 17.981], [9.001, 3.808, 19.646], [5.555, 3.941, 19.698], [9.117, 6.609, 19.296], [9.028, 2.778, 23.353], [7.283, 2.728, 21.392], [2.039, 9.399, 21.862], [7.354, 9.053, 17.729], [0.287, 5.256, 21.585], [3.743, 7.684, 19.369], [3.851, 1.038, 17.633], [0.284, 2.515, 19.224], [9.009, 9.128, 19.718], [2.108, 9.943, 15.947], [5.602, 9.137, 19.707], [2.052, 5.115, 18.155], [5.522, 6.598, 19.511], [0.285, 7.981, 21.385], [7.293, 6.735, 22.977], [6.806, 7.818, 16.046], [7.295, 7.979, 21.387], [8.604, 2.97, 15.787], [5.911, 2.619, 15.253], [2.01, 6.527, 19.644], [1.432, 6.648, 12.103], [8.922, 1.353, 19.262], [0.022, 8.602, 15.371], [0.008, 1.819, 15.585], [3.496, 7.863, 15.77], [8.156, 6.834, 12.62], [9.068, 10.378, 11.777], [5.433, 4.685, 14.007], [7.112, 1.229, 17.305], [0.346, 1.092, 17.698], [8.326, 7.462, 14.893], [9.136, 5.076, 17.32], [3.986, 1.016, 15.268]]}, "run_times": ["melt and quench of 2 cells with the learned potential PET-MAD, 64 runs (160 atoms): 2,532 to 5,174 s each on 4 vCPUs (AMD EPYC, Intel Xeon).", "r²SCAN relaxation, 127 runs (160 atoms): 103 to 1,049 s each on 16 vCPUs (AMD EPYC, Intel Xeon).", "HSE06 single point, 4 runs (160 atoms): 415 to 643 s each on 16 vCPUs (AMD EPYC)."]}